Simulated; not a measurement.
{"material": "amorphous Si₃N₄", "defect": "Fe in place of Si", "method": "These results are calculated by density functional theory, in the hybrid HSE06 unless a key names another functional. The film is modelled by 6 periodic cells, with no surface, which were chosen from 32 for a low energy, a wide gap and few dangling bonds. First learned NEP potentials quenched them from the melt at about 20 K/ps and a chosen density, with springs against gas molecules, and the learned PET-MAD-S 1.6 annealed those. r²SCAN then aged each by keeping whichever of over 100 local disturbances lowered it, and r²SCAN+rVV10 relaxed it to zero stress. Plain r²SCAN then relaxed its atoms once more. Each site is a random Si atom of a cell. The film only relaxes about the defect, and isn't melted or annealed with it, so an impurity that was there during growth may be bonded otherwise. Our plane-wave PAW DFT code relaxed each charge at fixed volume and spin, first in r²SCAN (500 eV) from distorted starts and from the neighbouring charges' structures, and then in HSE06 (450 eV) from the best of those, and at some sites also from the bond that two holes make in the cell with nothing added, at Γ. Spin–orbit coupling and zero-point motion are left out. Charged cells have Kumagai and Oba's correction, and vertical levels that of Gake et al., both in our own code, with the film's dielectric constants from perturbation theory in r²SCAN, at Γ in one to three of its cells. A carrier that is trapped away from the defect gets a point charge of its own, even in a neutral cell. Where such a neutral has one pair and no spin, the defect's point charge is shifted by the dipole of the ions' moves. With a distant carrier the correction is rough, and can be off by more than the error stated below.", "known_error": "In our tests, mostly on vacancies, H and main-group guests in oxides and nitrides, a site's thermodynamic level in HSE06 moved by 0.05 eV in VASP at the same structures (root mean square), by 0.2 in a cell four times as large, and by 0.2 with 60% more starts, which moved a mean of six sites by 0.1. Most hardly moved, and a few by 1 eV or more. Those starts moved HSE06's vertical levels by 0.4 eV, and formation energies in both HSE06 and r²SCAN by 0.2, apart from two sites in Si₃N₄. Where we compared them, HSE06's gaps of such cells lay from about 1.5 eV under measured ones (SiO₂ and AlN) to about 1 over (Nb₂O₅), so whether a level near an edge is in a real film's gap isn't settled.", "check_against_measurements": "We found no measured level of an identified defect in an amorphous nitride. In HSE06, eleven vertical levels in amorphous oxides were 0.9 eV from measured absorption, photoemission and detrapping energies (root mean square), which misses our bar of 0.6, though an absorption also has the attraction that these leave out. The error in a change was 1.2 eV, against 2.1 for predicting none. HSE06's thermodynamic levels in two silicate glasses failed against redox potentials in melts: under 80% of pairs were in order, and changes were worse than predicting none. A melt compensates each charge and these cells don't, and the errors follow the defect's charge, by about 1 eV for each unit.", "definitions": "A level is the Fermi level at which two relaxed charges are equal in energy, whatever barrier lies between them. A vertical level keeps the atoms of its first charge, and has no attraction between electron and hole. Each method's edges are its own highest filled and lowest empty levels of the same cell with nothing added. They can be tail states, and they and the film's own traps can lie on the miscoordinated atoms that a fast quench leaves. U is the level at which a charge gains an electron less that at which it loses one. It is given only at sites where every carrier is on or beside the defect, and the spin on the Fe changes in both steps with no bond between anions made or broken, so its mean needn't be the difference of the mean levels. A carrier counts as spread if under about half of it lies in a sphere of 15 atoms' volume. So small a cell can't hold a shallow, hydrogen-like state. A state with no unpaired electron is spin-restricted. Each method has its own state of each charge, which is the lowest that it found before any correction, except that one with a spread carrier has to be 0.7 eV lower to count, and one with a carrier trapped elsewhere 0.5 eV. Charges that weren't tried can be lower, as the film itself can trap further carriers. A bond is any contact within 0.45 Å of the covalent radii's sum that no third atom bridges at over 80°. But two cations, or two anions, that have two N or O neighbours in common count as bonded only if they share a filled orbital near the gap. Formation energies have the Fermi level at the method's own valence edge, and exchange atoms with bcc Fe and Si. They leave out what the glass itself gained, where undoing the defect shows a gain. If the Fe held all the change, its formal valence would be the charge plus 4. An atom's spin or share is that in its Voronoi cell. Where a state lists contacts between the film's cations, two that have an N or O neighbour in common appear only if they share a filled orbital near the gap. A real bond can be missing from that list.", "charges_tried": ["+1", "0", "−1", "−2", "−3"], "site": "1 of 6", "place_angstrom": [10.58, 10.13, 5.98], "bonds_of_the_Si_that_was_there_in_r2scan": "N at 1.75, N at 1.75, N at 1.78, N at 1.80 Å", "the_host_cells_atoms_by_number_of_bonds_in_r2scan": {"N": {"2": 2, "3": 59, "4": 3}, "Si": {"4": 47, "5": 1}}, "structure_before_relaxing_made_from_the_r2scan_host": {"lattice_angstrom": [[10.575, -0.064, 0.261], [-0.064, 10.598, 0.263], [0.263, 0.264, 11.013]], "positions_angstrom": {"N1": [5.86, 10.84, 11.1], "N2": [1.04, 10.21, 10.11], "N3": [1.37, 6.85, 0.72], "N4": [6.43, 2.37, 1.78], "N5": [6.8, 9.66, 8.43], "N6": [8.39, 6.2, 10.45], "N7": [9.11, 1.7, 3.11], "N8": [3.41, 5.21, 10.64], "N9": [2.42, 2.71, 6.55], "N10": [6.67, 8.37, 11.04], "N11": [2.14, 8.82, 8.37], "N12": [4.31, 4.57, 7.54], "N13": [10.57, 7.93, 3.21], "N14": [2.46, 6.14, 8.75], "N15": [5.8, 4.85, 0.33], "N16": [7.61, 4.13, 3.67], "N17": [10.26, 10.36, 1.89], "N18": [6.0, 1.8, 7.98], "N19": [4.03, 0.7, 6.29], "N20": [7.78, 2.88, 6.27], "N21": [1.61, 2.52, 3.01], "N22": [7.38, 2.46, 10.07], "N23": [0.66, 5.0, 5.82], "N24": [8.38, 9.47, 3.97], "N25": [6.26, 0.21, 5.34], "N26": [8.85, 6.24, 7.53], "N27": [10.48, 2.3, 5.57], "N28": [8.78, 1.52, 8.12], "N29": [8.35, 6.68, 4.36], "N30": [3.2, 0.76, 8.81], "N31": [2.04, 1.33, 0.42], "N32": [7.31, 10.53, 1.84], "N33": [10.16, 8.44, 5.83], "N34": [1.06, 0.19, 6.83], "N35": [1.49, 5.61, 3.24], "N36": [4.04, 6.52, 1.69], "N37": [0.43, 5.0, 10.42], "N38": [5.37, 7.15, 4.33], "N39": [10.44, 2.09, 10.45], "N40": [3.53, 3.65, 1.97], "N41": [6.86, 6.54, 2.11], "N42": [10.54, 3.8, 8.13], "N43": [7.3, 8.27, 6.18], "N44": [0.49, 6.99, 7.58], "N45": [6.46, 5.39, 5.93], "N46": [9.54, 5.72, 2.01], "N47": [3.12, 4.54, 4.73], "N48": [3.68, 8.89, 10.78], "N49": [2.29, 3.32, 9.22], "N50": [8.63, 10.54, 10.34], "N51": [7.07, 4.43, 8.45], "N52": [9.64, 9.11, 8.41], "N53": [4.94, 8.86, 2.1], "N54": [4.69, 2.59, 10.42], "N55": [8.99, 0.14, 5.95], "N56": [4.15, 0.78, 2.23], "N57": [5.3, 2.98, 5.49], "N58": [2.66, 7.0, 5.89], "N59": [3.76, 9.32, 4.57], "N60": [6.28, 6.78, 8.38], "N61": [2.3, 9.06, 2.24], "N62": [4.75, 8.52, 6.75], "N63": [8.3, 3.71, 0.99], "N64": [0.56, 10.64, 4.13], "Si65": [5.8, 1.62, 9.67], "Si66": [0.72, 9.53, 2.73], "Si67": [7.63, 9.87, 5.49], "Si68": [2.42, 4.09, 3.21], "Si69": [3.72, 9.75, 2.94], "Si70": [4.95, 8.96, 0.35], "Si71": [2.12, 7.3, 7.59], "Si72": [2.7, 9.78, 9.67], "Si73": [0.77, 0.85, 11.01], "Si74": [4.17, 4.9, 0.93], "Si75": [7.39, 2.81, 8.03], "Si76": [6.89, 6.89, 5.23], "Si77": [8.92, 1.62, 9.87], "Si78": [9.34, 8.07, 4.35], "Si79": [0.84, 3.38, 6.35], "Si80": [9.26, 5.02, 0.46], "Si81": [5.87, 5.29, 7.54], "Si82": [10.4, 5.42, 7.49], "Si83": [5.35, 7.23, 2.63], "Si84": [7.79, 5.95, 8.82], "Si85": [7.97, 2.89, 2.5], "Si86": [0.63, 3.56, 9.45], "Si87": [6.81, 3.87, 5.22], "Si88": [6.26, 8.34, 7.6], "Si89": [1.91, 5.74, 4.95], "Si90": [9.7, 7.76, 7.34], "Si91": [5.56, 1.5, 6.33], "Si92": [8.32, 10.19, 8.65], "Si93": [6.71, 3.36, 0.37], "Si94": [8.81, 0.06, 2.5], "Si95": [3.34, 4.7, 8.97], "Si96": [7.46, 9.94, 11.36], "Si97": [8.1, 5.7, 3.0], "Si98": [3.16, 2.06, 9.98], "Si99": [0.45, 6.52, 2.19], "Si100": [6.74, 6.39, 0.4], "Si101": [1.89, 6.0, 10.43], "Si102": [9.05, 1.78, 6.37], "Si103": [2.88, 2.01, 1.82], "Si104": [3.81, 3.69, 6.05], "Si105": [0.2, 1.76, 3.68], "Si106": [4.66, 10.0, 5.84], "Si107": [2.61, 1.06, 7.12], "Si108": [0.65, 9.73, 8.48], "Si109": [2.79, 7.73, 1.17], "Si110": [4.08, 7.78, 5.33], "Si111": [5.81, 0.81, 1.54], "Fe112": [10.58, 10.13, 5.98]}}, "gap_in_hse06_ev": 4.44, "gap_in_r2scan_ev": 3.48, "levels": [{"charges": "+1/0", "above_valence_edge_in_hse06_ev": 0.95, "below_conduction_edge_in_hse06_ev": 3.48, "above_valence_edge_in_r2scan_ev": 0.02, "notes_on_hse06": ["Here a carrier lies mainly on the film's atoms beyond the defect's first neighbours at charge +1 and 0, in a trap that the film has anyway or that the defect made."]}, {"charges": "0/−1", "above_valence_edge_in_hse06_ev": 0.66, "below_conduction_edge_in_hse06_ev": 3.77, "above_valence_edge_in_r2scan_ev": 0.2, "notes_on_hse06": ["Here a carrier lies mainly on the film's atoms beyond the defect's first neighbours at charge 0, in a trap that the film has anyway or that the defect made."]}, {"charges": "−1/−2", "above_valence_edge_in_hse06_ev": 2.26, "below_conduction_edge_in_hse06_ev": 2.18, "above_valence_edge_in_r2scan_ev": 1.93}, {"charges": "−2/−3", "above_valence_edge_in_hse06_ev": 3.8, "below_conduction_edge_in_hse06_ev": 0.63, "above_valence_edge_in_r2scan_ev": 2.94, "notes_on_hse06": ["Here a carrier lies mainly on the film's atoms beyond the defect's first neighbours at charge −3, in a trap that the film has anyway or that the defect made."]}, {"charges": "+1/−1", "above_valence_edge_in_hse06_ev": 0.81, "below_conduction_edge_in_hse06_ev": 3.63, "above_valence_edge_in_r2scan_ev": 0.11, "notes_on_hse06": ["Here a carrier lies mainly on the film's atoms beyond the defect's first neighbours at charge +1, in a trap that the film has anyway or that the defect made."]}], "vertical_levels": [{"from_charge": "−1", "to_charge": "−2", "above_valence_edge_in_hse06_ev": 2.97, "below_conduction_edge_in_hse06_ev": 1.47}, {"from_charge": "−2", "to_charge": "−1", "above_valence_edge_in_hse06_ev": 1.56, "below_conduction_edge_in_hse06_ev": 2.88}], "states_in_hse06": [{"charge": "+1", "unpaired_electrons": 5, "carriers": "some trapped elsewhere in the film", "lowest_of_the_charges_tried_at_fermi_levels": "below 0.81 eV", "formation_energy_in_r2scan_ev": 3.4, "correction_included_in_hse06_ev": 0.43, "bonds_of_the_added_Fe": "N at 1.92, N at 1.96, N at 2.00, N at 2.09 Å", "new_bonds_between_anions": ["N14–N44 at 1.47 Å"], "atoms_with_most_spin": [{"atom": "Fe112", "spin": 4.14}, {"atom": "N64", "spin": 0.19, "from_the_added_atom_angstrom": 1.9, "bonds": "Si at 1.74, Si at 1.74, Fe at 1.92 Å"}, {"atom": "N34", "spin": 0.17, "from_the_added_atom_angstrom": 2.0, "bonds": "Si at 1.73, Si at 1.73, Fe at 1.96 Å"}, {"atom": "N33", "spin": 0.15, "from_the_added_atom_angstrom": 2.0, "bonds": "Si at 1.67, Si at 1.72, Fe at 2.00 Å"}], "trapped_pairs": [{"what": "two holes, in a new bond", "mainly_on": [{"atom": "N14", "from_the_added_atom_angstrom": 5.4, "bonds": "N at 1.47, Si at 1.79, Si at 1.82, Si at 1.86 Å"}, {"atom": "N44", "from_the_added_atom_angstrom": 4.3, "bonds": "N at 1.47, Si at 1.69, Si at 1.69 Å"}]}], "other_minima": [{"uncorrected_energy_over_this_in_hse06_ev": 0.69, "unpaired_electrons": 3}, {"uncorrected_energy_over_this_in_hse06_ev": 0.69, "unpaired_electrons": 5}, {"uncorrected_energy_over_this_in_hse06_ev": 1.07, "unpaired_electrons": 5}, {"uncorrected_energy_over_this_in_hse06_ev": 1.09, "unpaired_electrons": 3}], "unpaired_electrons_tried_in_either_method": [1, 3, 5], "starts": {"HSE06": 7, "r²SCAN": 16}, "largest_force_ev_per_angstrom": 0.027, "relaxed_positions_of_atoms_that_moved_over_0.15_angstrom": {"N8": [3.44, 5.39, 10.47], "N14": [2.12, 6.14, 8.74], "N26": [9.02, 6.29, 7.63], "N33": [10.21, 8.21, 5.82], "N34": [1.09, 0.39, 7.09], "N40": [3.45, 3.7, 1.85], "N43": [7.47, 8.23, 6.3], "N44": [0.89, 6.54, 8.03], "N55": [8.83, 0.1, 6.2], "N64": [0.64, 10.66, 3.99], "Si71": [2.21, 7.45, 7.48], "Si90": [9.19, 7.92, 7.11], "Si92": [8.34, 10.28, 8.47], "Fe112": [10.73, 10.13, 6.05]}}, {"charge": "0", "unpaired_electrons": 4, "carriers": "some trapped elsewhere in the film", "formation_energy_in_r2scan_ev": 3.43, "correction_included_in_hse06_ev": 0.08, "bonds_of_the_added_Fe": "N at 1.94, N at 1.95, N at 1.96, N at 2.17 Å", "atoms_with_most_spin": [{"atom": "Fe112", "spin": 4.12}, {"atom": "N14", "spin": -0.5, "from_the_added_atom_angstrom": 5.6, "bonds": "Si at 1.76, Si at 1.77, Si at 1.78 Å"}, {"atom": "N8", "spin": -0.33, "from_the_added_atom_angstrom": 7.6, "bonds": "Si at 1.71, Si at 1.75, Si at 1.75 Å"}, {"atom": "N33", "spin": 0.18, "from_the_added_atom_angstrom": 2.0, "bonds": "Si at 1.68, Si at 1.70, Fe at 1.95 Å"}], "other_minima": [{"uncorrected_energy_over_this_in_hse06_ev": 0.0, "unpaired_electrons": 6}, {"uncorrected_energy_over_this_in_hse06_ev": 0.07, "unpaired_electrons": 4}, {"uncorrected_energy_over_this_in_hse06_ev": 0.08, "unpaired_electrons": 6}, {"uncorrected_energy_over_this_in_hse06_ev": 0.53, "unpaired_electrons": 4}, {"uncorrected_energy_over_this_in_hse06_ev": 1.12, "unpaired_electrons": 2, "carriers": "on or beside the defect"}, {"uncorrected_energy_over_this_in_hse06_ev": 2.15, "unpaired_electrons": 6}], "unpaired_electrons_tried_in_either_method": [0, 2, 4, 6], "starts": {"HSE06": 7, "r²SCAN": 22}, "largest_force_ev_per_angstrom": 0.024, "relaxed_positions_of_atoms_that_moved_over_0.15_angstrom": {"N20": [7.7, 2.82, 6.16], "N24": [8.44, 9.58, 4.1], "N28": [8.87, 2.03, 8.13], "N30": [3.32, 0.75, 8.92], "N34": [1.1, 0.36, 7.14], "N42": [10.71, 3.81, 8.14], "N44": [0.63, 6.86, 7.61], "N50": [8.59, 10.6, 10.1], "N52": [9.73, 8.96, 8.5], "N55": [8.74, 0.06, 6.44], "Si90": [9.84, 7.67, 7.39], "Si92": [8.33, 9.99, 8.44], "Si107": [2.65, 1.11, 7.27], "Fe112": [10.7, 10.17, 6.09]}}, {"charge": "−1", "unpaired_electrons": 5, "carriers": "on or beside the defect", "lowest_of_the_charges_tried_at_fermi_levels": "above 0.81 eV and below 2.26 eV", "formation_energy_in_r2scan_ev": 3.63, "correction_included_in_hse06_ev": 0.1, "bonds_of_the_added_Fe": "N at 1.94, N at 1.94, N at 1.96, N at 2.17 Å", "atoms_with_most_spin": [{"atom": "Fe112", "spin": 4.11}, {"atom": "N33", "spin": 0.2, "from_the_added_atom_angstrom": 1.9, "bonds": "Si at 1.68, Si at 1.69, Fe at 1.94 Å"}, {"atom": "N64", "spin": 0.17, "from_the_added_atom_angstrom": 1.9, "bonds": "Si at 1.74, Si at 1.74, Fe at 1.94 Å"}, {"atom": "N34", "spin": 0.16, "from_the_added_atom_angstrom": 2.0, "bonds": "Si at 1.73, Si at 1.73, Fe at 1.96 Å"}], "unpaired_electrons_tried_in_either_method": [1, 3, 5], "starts": {"HSE06": 1, "r²SCAN": 15}, "largest_force_ev_per_angstrom": 0.037, "relaxed_positions_of_atoms_that_moved_over_0.15_angstrom": {"N24": [8.41, 9.59, 4.07], "N28": [8.87, 2.02, 8.13], "N30": [3.31, 0.76, 8.92], "N34": [1.09, 0.37, 7.14], "N42": [10.7, 3.83, 8.14], "N50": [8.59, 10.6, 10.1], "N55": [8.73, 0.08, 6.41], "Si92": [8.32, 10.02, 8.43], "Si96": [7.49, 9.98, 11.21], "Si107": [2.64, 1.12, 7.28], "Fe112": [10.69, 10.18, 6.09]}}, {"charge": "−2", "unpaired_electrons": 4, "carriers": "on or beside the defect", "lowest_of_the_charges_tried_at_fermi_levels": "above 2.26 eV and below 3.80 eV", "formation_energy_in_r2scan_ev": 5.56, "correction_included_in_hse06_ev": 0.63, "bonds_of_the_added_Fe": "N at 2.00, N at 2.02, N at 2.05, N at 2.31 Å", "atoms_with_most_spin": [{"atom": "Fe112", "spin": 3.64}], "unpaired_electrons_tried_in_either_method": [0, 2, 4], "starts": {"HSE06": 1, "r²SCAN": 17}, "largest_force_ev_per_angstrom": 0.029, "relaxed_positions_of_atoms_that_moved_over_0.15_angstrom": {"N20": [7.7, 2.82, 6.15], "N24": [8.41, 9.6, 4.08], "N28": [8.88, 2.05, 8.13], "N30": [3.36, 0.77, 8.95], "N33": [10.09, 8.27, 5.82], "N34": [1.07, 0.51, 7.24], "N42": [10.72, 3.83, 8.14], "N50": [8.58, 10.61, 10.08], "N52": [9.73, 8.99, 8.47], "N55": [8.69, 0.08, 6.45], "N64": [0.7, 10.69, 3.95], "Si92": [8.32, 10.0, 8.42], "Si96": [7.49, 9.98, 11.2], "Si107": [2.64, 1.16, 7.31], "Fe112": [10.79, 10.12, 6.11]}}, {"charge": "−3", "unpaired_electrons": 3, "carriers": "some trapped elsewhere in the film", "lowest_of_the_charges_tried_at_fermi_levels": "above 3.80 eV", "formation_energy_in_r2scan_ev": 8.5, "correction_included_in_hse06_ev": 1.3, "bonds_of_the_added_Fe": "N at 2.00, N at 2.02, N at 2.04, N at 2.30 Å", "atoms_with_most_spin": [{"atom": "Fe112", "spin": 3.64}, {"atom": "Si96", "spin": -0.64, "from_the_added_atom_angstrom": 6.0, "bonds": "N at 1.74, N at 1.80, N at 1.83 Å"}], "other_minima": [{"uncorrected_energy_over_this_in_hse06_ev": 0.0, "unpaired_electrons": 5}, {"uncorrected_energy_over_this_in_hse06_ev": 0.28, "unpaired_electrons": 5}, {"uncorrected_energy_over_this_in_hse06_ev": 0.84, "unpaired_electrons": 3, "carriers": "on or beside the defect"}, {"uncorrected_energy_over_this_in_hse06_ev": 0.93, "unpaired_electrons": 3, "carriers": "on or beside the defect"}], "unpaired_electrons_tried_in_either_method": [1, 3, 5], "starts": {"HSE06": 5, "r²SCAN": 24}, "largest_force_ev_per_angstrom": 0.037, "relaxed_positions_of_atoms_that_moved_over_0.15_angstrom": {"N1": [5.65, 11.0, 11.11], "N5": [6.72, 9.53, 8.45], "N24": [8.44, 9.59, 4.1], "N28": [8.87, 2.01, 8.15], "N30": [3.34, 0.77, 8.93], "N33": [10.1, 8.25, 5.84], "N34": [1.07, 0.48, 7.23], "N50": [8.52, 10.59, 10.12], "N52": [9.71, 8.99, 8.5], "N54": [4.7, 2.82, 10.26], "N55": [8.69, 0.06, 6.46], "N64": [0.71, 10.69, 3.97], "Si70": [5.07, 9.07, 0.3], "Si92": [8.29, 10.0, 8.46], "Si96": [8.02, 9.58, 11.44], "Si107": [2.64, 1.15, 7.3], "Fe112": [10.77, 10.11, 6.12]}}]}